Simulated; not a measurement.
{"formula": "Li4WO5", "space_group": "P-1", "property": "point defect", "of": {"defect": "C on O's site", "site": ["O", "2i", 0.3684, 0.1752, 0.9583]}, "method": {"name": "HSE06 supercell at one k-point, with the atoms held where r²SCAN left them after a search in PBEsol, and corrected for its size", "program": "VASP 6.6.1, with our DFT code for the band gap and the permittivities, and pydefect 0.10.1 for the correction"}, "notes": ["In such a compound of W, HSE06's gap may be too wide as well as too narrow, and the levels' depths err with it.", "The remaining notes are on the crystal's structure and ground state.", "In a wide-gap oxide of Ti, V, Nb, Ta, Mo or W, the gap in r²SCAN is typically 0 to 15% below the measured edge of absorption, by our tests."], "caution": "Some of these results are doubtful; see the notes after them.", "structure": {"cell": {"a": 5.059, "b": 5.094, "c": 7.703, "alpha": 108.5, "beta": 101.8, "gamma": 101.29}, "sites": [["Li", "1a", 0, 0, 0], ["Li", "1f", 0.5, 0, 0.5], ["Li", "2i", 0.0703, 0.1929, 0.6977], ["Li", "2i", 0.1945, 0.3846, 0.3893], ["Li", "2i", 0.2788, 0.5965, 0.0982], ["W", "2i", 0.3917, 0.7795, 0.7821], ["O", "2i", 0.0737, 0.6094, 0.8451], ["O", "2i", 0.1663, 0.8118, 0.5722], ["O", "2i", 0.2779, 0.0107, 0.249], ["O", "2i", 0.3684, 0.1752, 0.9583], ["O", "2i", 0.4494, 0.4313, 0.664]], "relaxed_in": "r²SCAN", "starting_structure": "a calculated one from the Open Quantum Materials Database"}, "values": {"host_band_gap_eV": 5.06, "stable_charges": [4, 2, -2], "further_charges_may_be_stable": true, "transition_levels": [{"charges": "+4/+2", "above_valence_band_eV": 2.73, "below_conduction_band_eV": 2.33}, {"charges": "+2/-2", "above_valence_band_eV": 3.01, "below_conduction_band_eV": 2.05}]}, "ground_state": {"method": "r²SCAN", "program": "our DFT code", "energy_above_hull_meV_per_atom": 0, "magnetic_order": "none"}, "notes_on_the_results": {"notes": ["Charges from +4 to −2 were calculated, in a supercell of 100 atoms whose images lie 10.1 Å apart. There, at one mean-value k-point, away from Γ, VASP relaxed 24 defect structures with PBEsol, and then, with r²SCAN, the best at each charge that the defect held. A relaxation stops, often at its first step in the second functional, once it is predicted to gain under 4 meV more in the first or 8 meV in the second, and that gain is counted. One that runs out of steps may have up to 50 meV left. The size correction (after Kumagai and Oba) uses a static permittivity of 15 to 23 by axis. Of three sites it is on the one that is lowest at a charge of −2, by 0.67 and 1.47 eV in PBEsol. Its other charges were started only there, and on another site its levels may differ. Of the five sites that O has, only three were calculated.", "VASP then ran HSE06 on seven of the defect's structures and on the perfect cell, with the atoms held. Those are the states that were stable in r²SCAN or might become so, and the hybrid hasn't tested any other charge. The valence-band top is the perfect cell's highest level, moved by r²SCAN's step from its k-point to the true top, and the gap of 5.1 eV is HSE06's by our DFT code. These values leave out spin–orbit coupling, which narrows the ground state's gap by 0.07 eV.", "As the Fermi level rises through the gap, the defect's charge goes from +4 to +2, then −2. (+4/+2) lies 2.73 eV above the valence-band top and 2.33 eV below the conduction-band bottom. It takes more than one electron at once (negative U), and there the charge +3 lies 0.61 eV higher. (+2/−2) lies 3.01 eV above the valence-band top and 2.05 eV below the conduction-band bottom. It takes more than one electron at once (negative U), and there the charge +1 lies 0.49 eV higher, 0 lies 0.83 eV higher and −1 lies 0.26 eV higher.", "Counting from the valence-band top, the study from r²SCAN's energies, in the same gap, has (+4/+2) at 2.62 eV; (+2/−2) at 2.96 eV.", "At a charge of −2, it has 2 W at 1.93 Å and 4 Li at 2.11 to 2.22 Å, where O had 2 W at 2.03 to 2.08 Å and 4 Li at 2.04 to 2.29 Å. At a charge of +2, it has 1 O at 1.28 Å and 2 W at 2.04 Å, where O had 2 W at 2.03 to 2.08 Å and 4 Li at 2.04 to 2.29 Å (of which 4 Li are now 2.82 to 3.91 Å away), and lies 1.6 Å off the site. At a charge of +4, it has 2 O at 1.32 Å and 1 Li at 2.10 Å, where O had 2 W at 2.03 to 2.08 Å and 4 Li at 2.04 to 2.29 Å (of which 3 Li are now 2.33 to 2.94 Å away and 2 W are now 3.01 to 3.58 Å away), and lies 1.5 Å off the site, and one Li atom has moved 0.8 Å away from the defect's site.", "No charge more positive than +4 was calculated, though it may reach one, so a level may be missing. Only the nearest neighbours are listed, so longer bonds may be left out.", "The remaining notes are on the crystal's structure and ground state.", "Learned potentials relaxed some other structures of this formula and put them higher, and DFT didn't calculate them, so one may still be lower."], "on_the_method": {"known_error": "Only two deep acceptors' levels were checked, which were 0.06 and 0.13 eV deeper than measured."}}, "run_times": {"this_property": ["Our DFT code, r²SCAN single point (20 atoms, 72 k-points): 14 s on 4 vCPUs (AMD EPYC).", "Our DFT code, HSE06 single point with band energies (20 atoms, 40 k-points, bands at 7 k-points): 95 s on 16 vCPUs (AMD EPYC).", "Our DFT code, r²SCAN single point with band energies (20 atoms, 120 k-points, bands at 4 k-points): 5 s on 16 vCPUs (AMD EPYC).", "Our DFT code, r²SCAN DFPT Γ-point phonons, permittivity and Born charges with their ground state (20 atoms, 72 k-points, further k-points of its own for the field's response): 46 s on 16 vCPUs (AMD EPYC).", "pydefect, finite-size charge corrections, 32 runs: 2 to 3 s each on 4 vCPUs, summing to 71 s.", "Its runs, timed or not, include those on the perfect crystal, and the semilocal search for the defect's structures."]}}